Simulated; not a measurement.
{"formula": "Ag3Sb", "space_group": "Pmm2", "property": "electric field gradients and quadrupole couplings", "method": {"name": "r²SCAN", "program": "dft", "known_error": "In our tests on 74 crystals, 83 quadrupole couplings of various elements lay typically 10% from the measured ones, and within 25% four times in five, though small ones can be far off."}, "notes": ["The gradients are for atoms at rest. Vzz is the tensor's principal value of largest size. A coupling is the size of eQVzz/h, for the isotope's tabulated quadrupole moment Q (Stone, IAEA, INDC(NDS)-0833, 2021). A site's number counts its element's sites in the structure's order.", "Spin–orbit coupling is left out, which can move the gradients at and beside Sb. In our tests it moved some heavy elements' by next to nothing, and Bi's in Bi₂Se₃ by over half.", "The remaining notes are on the crystal's structure and ground state.", "A real form can lie above another if it is made at high pressure or temperature. DFT can also misrank two forms, as r²SCAN puts rutile above anatase, and hcp Co above bcc."], "caution": "Some of these results are doubtful; see the notes after them.", "values": {"sites": {"Ag1": {"Vzz_1e21_V_per_m2": 1.89, "asymmetry": 0.77}, "Ag2": {"Vzz_1e21_V_per_m2": -3.92, "asymmetry": 0.24}, "Ag3": {"Vzz_1e21_V_per_m2": -1.44, "asymmetry": 0.63}, "Sb": {"Vzz_1e21_V_per_m2": 11.6, "asymmetry": 0.78, "Vzz_axis": "along a (towards a neighbouring Sb)", "isotope": "121Sb", "quadrupole_coupling_size_MHz": 152, "highest_NQR_line_MHz": 41.6}}}, "structure": {"cell": {"a": 3.261, "b": 4.681, "c": 5.165}, "sites": [["Ag", "1a", 0, 0, 0], ["Ag", "1b", 0, 0.5, 0.329], ["Ag", "1c", 0.5, 0, 0.4712], ["Sb", "1d", 0.5, 0.5, 0.82]], "relaxed_in": "r²SCAN", "starting_structure": "a calculated one from the Materials Project"}, "ground_state": {"method": "r²SCAN", "program": "dft", "energy_above_hull_meV_per_atom": 115, "magnetic_order": "none"}, "notes_on_the_results": {"notes": ["By Löwdin's projections, Sb's p orbital along the axis of Vzz holds 1.08 electrons, and the two across it 1.32 each on average. These counts move charge from anions to cations, so they compare only between sites with like neighbours, and to about 0.03 electron. In our tests such counts followed large changes of a gradient, but not always those of about 10%.", "At Ag1, Ag2 and Ag3, a coarser mesh of k-points may change the gradient by up to a quarter, or by 0.04 × 10²¹ V/m² where it is small.", "The remaining notes are on the crystal's structure and ground state.", "Another structure of this formula, a measured one (COD 1510041) in space group Pmmn, lies 70 meV per atom below the crystal."]}, "run_times": {"this_property": ["r²SCAN single point with electric field gradients, 2 runs (4 atoms): 13 s (4,992 k-points) and 30 s (12,240 k-points) on 16 vCPUs (AMD EPYC).", "r²SCAN single point (4 atoms, 2,520 k-points): 49 s on 4 vCPUs (AMD EPYC).", "Together these used 15 vCPU-minutes."]}}